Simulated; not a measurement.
{"formula": "Mo3Mn8Ir", "space_group": "P3m1", "property": "orbital make-up of the electronic states", "method": {"name": "r²SCAN, with Löwdin's projections of the states", "program": "our DFT code", "known_error": "In our tests on 61 crystals, our DFT code and VASP agreed within 0.05 eV on a centre and 1 point on a share nine times in ten, but another choice of orbitals often changes a share by 10 to 60% of itself, and typically moves a centre by 0.1 eV, or by 0.3 for an early metal's d and 0.7 for a metal's p."}, "notes": ["Our DFT code projects the states on free atoms' orbitals, made orthogonal by Löwdin's method, and our own script averages over energy, so counts and shares are approximate.", "A shell's centre is the mean energy of the middle 80% of its filled states, over all its element's atoms, and its marks are the means around their 10% and 90% points. Its count includes its share of the bonds, so a formally empty shell has one too.", "Energies are from the Fermi level, and states are counted down to −12 eV, or −17 for Mo 4d. A shell may have gaps between its marks, so its centre is a mean and needn't be a level. Weight in a distant band can pull a mark far out, and the centre too.", "Densities of states are of both spins, and are converged to about 5%, except beside narrow peaks and in dips. Those at the Fermi level are averaged over about 0.1 eV, so beside a steep edge they take in its tail.", "The rest of the states lies in shells that aren't named, such as most elements' outer s, or in no orbital, as between the atoms. Most metals' empty p shells aren't projected on, so their neighbours' counts and shares take in part of that weight.", "These states are calculated without spin–orbit coupling, which would split Ir 5d.", "The remaining notes are on the crystal's structure and ground state.", "r²SCAN can give a metal moments that are too large, or that the real one lacks, and can choose the wrong order."], "caution": "The crystal's structure or ground state is in some doubt; see the notes after the results.", "values": {"filled_shells": {"Mo 4d": {"electrons_per_atom": 5.4, "centre_eV": -2.38, "lower_mark_eV": -4.8, "upper_mark_eV": -0.5}, "Mn 3d": {"electrons_per_atom": 5.7, "centre_eV": -2.8, "lower_mark_eV": -4.6, "upper_mark_eV": -0.8}, "Ir 5d": {"electrons_per_atom": 8.0, "centre_eV": -3.32, "lower_mark_eV": -5.1, "upper_mark_eV": -1.1}}, "states_at_the_fermi_level_per_eV_per_atom": 0.81, "mean_states_per_eV_per_atom_in_ranges_from_the_fermi_level": {"−1.5 to 0 eV": 1.02, "−0.3 to 0 eV": 0.87, "0 to 0.3 eV": 0.86, "0 to 1.5 eV": 0.95}, "shares_at_the_fermi_level_percent": {"Mn 3d": 56, "Mo 4d": 30, "Ir 5d": 6, "the rest": 8}, "states_at_the_fermi_level_per_eV_per_atom_of_its_element": {"Mo 4d": 0.96, "Mn 3d": 0.69, "Ir 5d": 0.61}}, "structure": {"cell": {"a": 4.834, "c": 7.817}, "sites": [["Mo", "1a", 0, 0, 0], ["Mo", "1a", 0, 0, 0.3515], ["Mo", "1b", "1/3", "2/3", 0.4961], ["Mn", "1c", "2/3", "1/3", 0.4253], ["Mn", "1c", "2/3", "1/3", 0.9259], ["Mn", "3d", 0.4933, 0.5067, 0.1754], ["Mn", "3d", 0.8401, 0.1599, 0.6768], ["Ir", "1b", "1/3", "2/3", 0.8577]], "relaxed_in": "r²SCAN", "starting_structure": "a calculated one from the Alexandria database"}, "ground_state": {"method": "r²SCAN", "program": "our DFT code", "energy_above_hull_meV_per_atom": 164, "magnetic_order": "antiferromagnetic"}, "notes_on_the_results": {"notes": ["Within 1.5 eV of the Fermi level the density of states, per eV and atom and averaged over about 0.1 eV, is highest (1.25) at the lower end of that range. Within 1.5 eV of the Fermi level it is lowest (0.81) at the Fermi level.", "The remaining notes are on the crystal's structure and ground state.", "A non-collinear magnetic order, of which none was calculated, is likely to be lower.", "In its magnetic order, a distortion strains the crystal by up to 0.3% and shifts atoms by up to 0.05 Å, which is averaged out in the structure that is given."]}, "run_times": {"this_property": ["Our DFT code, r²SCAN single point with density of states (24 atoms, 200 k-points, 1,008-point k-mesh for the density of states, spin-polarised): 15 min on 16 vCPUs (AMD EPYC)."]}}